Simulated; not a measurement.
{"formula": "Mn2Sb", "space_group": "P4/nmm", "property": "relaxed structure and ground state", "method": {"name": "BEEF-vdW", "program": "VASP 6.6.1", "in_general": "The crystal is relaxed with density functional theory in VASP, a plane-wave PAW code, using BEEF-vdW, a nonlocal van der Waals functional that was trained on molecules, solids and surfaces, with spin. DFT starts from a learned potential's guess (PET-MAD or PET-OMat) where that lies near the starting structure, and from the starting structure too where the guess goes far. A few collinear magnetic orders are tried wherever a moment survives, and the relaxation keeps the starting symmetry unless such an order lowers it. All this is at 0 K, for perfectly ordered crystals, without zero-point energy, spin–orbit coupling or a Hubbard U. VASP gives the energies, forces and stresses, and our own optimiser moves the atoms and the cell, with the stress corrected for the finite cutoff."}, "structure": {"origin_choice": 2, "cell": {"a": 4.022, "c": 6.608}, "sites": [["Mn", "2a", 0.75, 0.25, 0], ["Mn", "2c", 0.25, 0.25, 0.2816], ["Sb", "2c", 0.25, 0.25, 0.7113]], "relaxed_in": "BEEF-vdW", "starting_structure": "a measured one from the Crystallography Open Database", "before_relaxation": {"space_group": "P4/nmm", "origin_choice": 2, "cell": {"a": 4.078, "c": 6.557}, "sites": [["Mn", "2a", 0.75, 0.25, 0], ["Mn", "2c", 0.25, 0.25, 0.2897], ["Sb", "2c", 0.25, 0.25, 0.7207]]}}, "values": {"volume_Å3_per_atom": 17.82, "density_g_per_cm3": 7.2, "formation_energy_eV_per_atom": -0.015, "band_gap_eV": 0.0, "magnetic_order": "ferrimagnetic", "net_spin_moment_μB_per_formula_unit": 1.04, "largest_atomic_spin_moment_μB": 3.76}, "measured": ["Measured at an unlisted temperature: a = 4.078 Å and c = 6.557 Å (Zeitschrift für Kristallographie 171, 23, 1985; COD 9008320). The relaxed volume is 2.0% smaller. In the measured cell, the relaxed fractional coordinates put every atom within 0.07 Å of its measured place."], "notes_on_the_results": {"notes": ["Relaxed Mn₂Sb: space group P4/nmm, 6 atoms in the primitive cell, 17.82 Å³ per atom, 7.20 g/cm³", "Neighbours: Mn1 has 8 Mn (4 at 2.74 and 4 at 2.84 Å) and 4 Sb at 2.77 Å [cuboctahedron]. Mn2 has 4 Mn at 2.74 Å and 5 Sb at 2.84 Å. Sb has 9 Mn (4 at 2.77 and 5 at 2.84 Å). The shortest Sb–Sb distance is 3.99 Å.", "Formation energy: −0.015 eV per atom, from α-Mn (space group I-43m, taken as ferrimagnetic, unlike the real metal) and rhombohedral Sb (space group R-3m).", "Magnetism: ferrimagnetic, with a net moment of 1.04 μB per formula unit (μ₀M = 0.227 T). Spins are opposed in all of the Mn1–Mn2 pairs at 2.74 Å and in none of the Mn1–Mn1 pairs at 2.84 Å. The moments within atomic spheres, whose radii are about 0.4 of each atom's shortest bond and so grow with it, are Mn1 −2.84, Mn2 3.76 μB.", "This is the lowest state found from 14 collinear starts. On the structure relaxed from parallel spins, rougher runs with fewer k-points give the states these energies in meV per Mn, by the share of pairs that are opposed: this order (all of Mn1–Mn2 at 2.83 Å and none of Mn2–Mn2 at 3.96 Å), −84; all of Mn1–Mn2 at 2.83 Å and all of Mn2–Mn2 at 3.96 Å, −71; half of Mn1–Mn2 at 2.83 Å and all of Mn2–Mn2 at 3.96 Å, −30; parallel, 0. With each relaxed and with the full k-points, this state lies 92 meV per Mn below parallel spins. The list leaves out further states, from −8.1 up.", "Band gap (BEEF-vdW): none, so it is a metal. The density of states at the Fermi level, averaged over about 0.1 eV, is 0.59 per eV per atom. Its spin polarisation is 55%, in favour of the majority spin."]}, "run_times": {"this_calculation": ["VASP, BEEF-vdW single point, 18 runs (spin-polarised): from 49 s (6 atoms, 216 k-points, light settings) to 8.1 min (12 atoms, 128 k-points, light settings) on 16 vCPUs, summing to 68 min.", "The learned potential PET-OMat, finite-difference Hessian to precondition DFT's relaxation, 3 runs: from 8 s (6 atoms) to 11 s (12 atoms) on 4 vCPUs (AMD EPYC), summing to 29 s.", "VASP, BEEF-vdW relaxation, 3 runs (spin-polarised): from 6.7 min (6 atoms, 192 k-points, 5 steps) to 28 min (12 atoms, 96 k-points, 7 steps) on 16 vCPUs (AMD EPYC), summing to 43 min.", "VASP, BEEF-vdW single point with band energies (6 atoms, 392 k-points, bands at 123 k-points, spin-polarised): 6.0 min on 16 vCPUs (AMD EPYC).", "Together these used 31 vCPU-hours."]}}